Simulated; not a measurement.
{"formula": "ZrNbNiSi2", "space_group": "C2/m", "property": "optical response and colour of a metal", "method": {"name": "r²SCAN", "program": "dft", "known_error": "In our tests on 21 metals, its reflectance near 633 nm missed the measured one by 4 percentage points in the median, but by 19 to 28 in copper, TiN and AuAl₂, and in an earlier test by 38 in VN."}, "notes": ["The spectrum is that of independent particles, without local fields or spin–orbit coupling. The free electrons' damping isn't calculated, but taken as 0.1 eV. The transitions between bands are smeared by 0.1 eV, and their lifetimes, which would smooth peaks and dips, are left out.", "A reflectance is a flat surface's at normal incidence, and the colour is that of its mirror reflection in daylight. They and ε are means over polarisations. The film is free-standing and has that mean ε, and the sunlight is AM1.5G. The sphere is far smaller than the wavelength, and a value for a range is a mean over photon energy.", "The lowest plasmon is taken as the first energy at which ε₁ rises through zero with an ε₂ under 2, or under 5 if that zero is sharp. The strongest peak of energy loss can lie far higher. Over 8 eV ε₁ often grazes zero, so the plasmon can be many eV wide, and another zero could have counted. Its energy hasn't been tested against measurement."], "structure": {"cell": {"a": 9.91, "b": 3.688, "c": 9.301, "beta": 117.66}, "sites": [["Zr", "4i", 0.1967, 0, 0.1094], ["Nb", "4i", 0.0121, 0, 0.6748], ["Ni", "4i", 0.2846, 0, 0.6416], ["Si", "4i", 0.361, 0, 0.4409], ["Si", "4i", 0.4839, 0, 0.1217]], "relaxed_in": "r²SCAN", "starting_structure": "a calculated one from the Open Quantum Materials Database"}, "values": {"unscreened_plasma_energy_of_free_electrons_eV": 3.13, "least_unscreened_plasma_energy_over_polarisations_eV": 3.04, "polarisation_of_plasmon_and_onset": "none, as they are those of the mean ε", "lowest_plasmon_eV": 19.15, "interband_onset_eV": null, "reflectance_percent": {"450 nm": 44, "550 nm": 49, "633 nm": 49, "650 nm": 49}, "permittivity_at_633_nm": {"ε1": 6.2, "ε2": 19}, "interband_ε2": {"0.5 eV": 46, "0.75 eV": 37, "1 eV": 31, "1.25 eV": 27, "1.5 eV": 23, "2 eV": 19, "3 eV": 16, "5 eV": 11}, "colour_CIELAB": {"L*": 75, "a*": 0, "b*": 4, "C*": 4}, "sunlight_absorbed_by_an_opaque_piece_percent": 47, "daylight_through_a_10_nm_film_percent": 25, "width_of_hyperbolic_range_eV": 0.0, "absorption_of_a_small_sphere_in_water_um2_per_um3": {"400 to 700 nm": 13, "700 to 1350 nm": 5.2}, "mean_interband_ε2_from_800_to_2500_nm": 31}, "ground_state": {"method": "r²SCAN", "program": "dft", "energy_above_hull_meV_per_atom": 43, "magnetic_order": "none"}, "notes_on_the_results": {"notes": ["The free electrons' plasma energy is 3.13 eV (3.3 at 15° from c, 3.1 along b and 3.0 at 43° from a). The mean ε₁ first rises through zero at 0.66 eV, but with an ε₂ of 43 that is too damped to count as a plasmon. The lowest zero that is sharp, or has little loss, is the plasmon at 19.15 eV.", "The mean ε₂ of the transitions between bands is already over 1 at 0.3 eV, the lowest energy that is looked at, so no onset is given. A clear window, in which it stays under 1 just above the plasmon, is looked for only where the plasmon lies under 5 eV.", "At 633 nm, depending on the polarisation, the reflectance runs from 48 to 50%, a contrast of 2 points.", "The absorption of a small sphere of it in water has no strong, clear peak between 0.5 and 5 eV, but rises to 41 μm² per μm³ by 5 eV. The sphere's plasmon needs ε₁ near −3.5 and a small ε₂.", "From 4.96 eV to 7.00 eV, ε₁ is negative for one polarisation and positive for another, and that is the widest of several such stretches. But to count as hyperbolic it has to be larger in size than ε₂ in both, and no such range is 0.05 eV wide. Within that stretch it comes nearest at 5.60 eV, where ε is −1.8 + 10i at 17° from c and 3.3 + 9.7i at 10° from a."]}, "run_times": {"this_property": ["r²SCAN single point with independent-particle optics (10 atoms, 480 k-points, 240-point k-mesh for the optics, 129 bands, k·p interpolation between the k-points): 50 s on 16 vCPUs (AMD EPYC)."]}}